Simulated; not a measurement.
{"series": "The residual resistivity of W (bcc) with Zn on sites of W", "what_changes": "their number", "about": "These values are gathered from the members' own records, and the series may have further members that aren't given here. A pair of members is compared in the methods that have both. The methods disagree on it if two put it in opposite orders, each by more than any stated margin, and it's otherwise too close to tell if one is within that margin. Signs are counted likewise. A percentage is null where the mean size is within the margin. Agreement between methods doesn't show that they're right.", "quantities": [{"quantity": "the residual resistivity, in µΩ·cm", "methods_and_checks": ["The Kubo–Greenwood formula on plane-wave DFT in VASP, with our own extrapolation from an added scattering rate η to none, in three random supercells of about 200 sites, with their atoms at rest after relaxations by a learned potential and then PBEsol. The cells' scatter leaves a value unsure by several per cent or more, in all the methods alike, so close members' order is unsure. We didn't calculate whether a crystal would hold so much disorder. We compared about 680 of our results with about 3 defects for each 100 sites, in PBEsol, with the dilute limit by another method and program, which they needn't match exactly. In hosts with ample carriers, about 530 defects with no spin gave a median of 0.99 times that limit, with four fifths between 0.78 and 1.22 times, and all between 0.3 and 2.5. Another 70 weak scatterers, whose limit is under 5 µΩ·cm, gave 0.8 to 2.3 times, and 34 that were run with spin 0.2 to 1.9. In semimetals and other hosts with few carriers, 46 gave 0.1 to 3.3 times. That leaves out the cases that we call unresolved and ten whose guests lay in another place, and no larger amount was compared. The functionals share these errors, so their spread is no bound on them. This method narrowly passed its lab check on crystals. r²SCAN (or PBEsol, for three with moments) was off by a factor of 1.32 on average, where our limit for passing is 1.35, against the measured residual resistivities of 21 crystals with 2 to 26% of vacancies or solutes. It gave 0.6 to 1.3 times the measured value, but 3.5 times for one nitride whose perfect crystal is unstable. It put in the right order all ten pairs that differ only in amount, and whose measured values differ by over 20%. None had interstitials or exchanged atoms, and none was of NiAl, TiN, Ru, Mo, Rh or Ir."], "members": [{"member": "3.0 for each 100 of all its sites", "note": "Spin–orbit coupling, which these values lack, raised the resistivity of a lone defect of their sort by 35% in our other runs.", "r²SCAN": 25.8, "PBEsol": 24.3, "LDA": 23.2}, {"member": "6.0 for each 100 of all its sites", "note": "Spin–orbit coupling, which these values lack, raised the resistivity of a lone defect of their sort by 35% in our other runs.", "r²SCAN": 49.5, "PBEsol": 48.6, "LDA": 47.3}, {"member": "12.0 for each 100 of all its sites", "note": "Spin–orbit coupling, which these values lack, raised the resistivity of a lone defect of their sort by 35% in our other runs.", "r²SCAN": 90.1, "PBEsol": 83.1, "LDA": 79.9}], "agreement": {"margin": 2.0, "all methods": {"on_each_member's_sign": {"agree": 3, "disagree": 0}, "on_each_pair's_order": {"agree": 3, "disagree": 0}}, "PBEsol against r²SCAN": {"on_each_member's_sign": {"agree": 3, "disagree": 0}, "on_each_pair's_order": {"agree": 3, "disagree": 0}, "mean_difference": -3.13, "mean_absolute_difference_as_percent_of_the_mean_size": 5.7, "mean_absolute_difference_in_changes_between_members_as_percent_of_their_mean_size": 9.5}, "LDA against r²SCAN": {"on_each_member's_sign": {"agree": 3, "disagree": 0}, "on_each_pair's_order": {"agree": 3, "disagree": 0}, "mean_difference": -5.0, "mean_absolute_difference_as_percent_of_the_mean_size": 9.1, "mean_absolute_difference_in_changes_between_members_as_percent_of_their_mean_size": 12.4}}}]}